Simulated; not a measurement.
{"formula": "AlN", "space_group": "P6_3mc", "property": "relaxed structure and ground state", "method": {"name": "r²SCAN", "program": "dft", "in_general": "The crystal is relaxed with density functional theory in a plane-wave PAW code, using r²SCAN, a meta-GGA functional, with spin. DFT starts from a learned potential's guess (PET-MAD or PET-OMat) where that lies near the starting structure, and from the starting structure too where the guess goes far. A few collinear magnetic orders are tried wherever a moment survives, and the relaxation keeps the starting symmetry unless such an order lowers it. All this is at 0 K, for perfectly ordered crystals, without zero-point energy, spin–orbit coupling, a Hubbard U or long-range dispersion forces."}, "structure": {"cell": {"a": 3.107, "c": 4.978}, "sites": [["Al", "2b", "1/3", "2/3", 0], ["N", "2b", "1/3", "2/3", 0.3816]], "relaxed_in": "r²SCAN", "starting_structure": "a measured one from the Crystallography Open Database", "before_relaxation": {"space_group": "P6_3mc", "cell": {"a": 3.111, "c": 4.978}, "sites": [["Al", "2b", "1/3", "2/3", 0], ["N", "2b", "1/3", "2/3", 0.385]]}}, "values": {"volume_Å3_per_atom": 10.4, "density_g_per_cm3": 3.27, "formation_energy_eV_per_atom": -1.631, "cohesive_energy_eV_per_atom": 5.82, "band_gap_eV": 4.88, "least_direct_gap_eV": 4.88, "magnetic_order": "none"}, "measured": ["Measured at an unlisted temperature: a = 3.111 Å and c = 4.978 Å (Wyckoff, Crystal Structures, volume 1, 1963; COD 9008860). The relaxed volume is 0.3% smaller. In the measured cell, the relaxed fractional coordinates put every atom within 0.01 Å of its measured place."], "notes_on_the_results": {"notes": ["Relaxed AlN: space group P6_3mc, 4 atoms in the primitive cell, 10.40 Å³ per atom, 3.27 g/cm³", "Neighbours: Al has 4 N (3 at 1.89 and 1 at 1.90 Å) [AlN₄ tetrahedron]. N has 4 Al (3 at 1.89 and 1 at 1.90 Å). The shortest Al–Al distance is 3.07 Å.", "Formation energy: −1.631 eV per atom, from fcc Al (space group Fm-3m) and N₂ molecules.", "Magnetism: no moments survive from a start with parallel spins.", "Band gap (r²SCAN): 4.88 eV, direct, at Γ."]}, "run_times": {"this_calculation": ["r²SCAN single point, 2 runs (4 atoms): 7 s (1,152 k-points) and 11 s (320 k-points, spin-polarised) on 4 vCPUs (Intel Xeon).", "r²SCAN relaxation (4 atoms, 320 k-points, 4 steps): 13 s on 4 vCPUs (Intel Xeon).", "r²SCAN single point with band energies, 2 runs (4 atoms, 320 k-points): 4 s (bands at 3 k-points) and 8 s (bands at 129 k-points) on 4 vCPUs (Intel Xeon).", "Together these used 2.9 vCPU-minutes."]}}